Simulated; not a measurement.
{"formula": "KPtPaS3", "space_group": "Cmcm", "property": "orbital make-up of the electronic states", "method": {"name": "r²SCAN, with Löwdin's projections of the states", "program": "our DFT code", "known_error": "In our tests on 61 crystals, our DFT code and VASP agreed within 0.05 eV on a centre and 1 point on a share nine times in ten, but another choice of orbitals often changes a share by 10 to 60% of itself, and typically moves a centre by 0.1 eV, or by 0.3 for an early metal's d and 0.7 for a metal's p."}, "notes": ["Our DFT code projects the states on free atoms' orbitals, made orthogonal by Löwdin's method, and our own script averages over energy, so counts and shares are approximate.", "A shell's centre is the mean energy of the middle 80% of its filled states, over all its element's atoms, and its marks are the means around their 10% and 90% points. Its count includes its share of the bonds, so a formally empty shell has one too.", "Energies are from the valence-band top, and states are counted down to −12 eV, or −17 for K 3p, Pa 6d and S 3p. A shell may have gaps between its marks, so its centre is a mean and needn't be a level. Weight in a distant band can pull a mark far out, and the centre too.", "In reality the 5f states of Pa are much changed by spin–orbit coupling and by correlation, which are left out, so their figures are only a rough guide.", "The shares of the highest filled and the lowest empty state are means over any states that are degenerate with them. Those within 0.3 eV can differ, since a flatter band nearby can outweigh that state.", "The rest of the states lies in shells that aren't named, such as most elements' outer s, or in no orbital, as between the atoms. Most metals' empty p shells aren't projected on, so their neighbours' counts and shares take in part of that weight.", "The d shell of Pa is wide enough to take in part of the neighbours' states, so its weight in the filled states can be too high.", "These states are calculated without spin–orbit coupling, which would split Pt 5d, and could mix or swap the make-up of the band edges.", "The remaining notes are on the crystal's structure and ground state.", "Few compounds of Pa have been made, so a missing competing phase is likelier than usual.", "The ground state's two gaps alone don't show whether spin–orbit coupling has inverted the bands.", "With spin–orbit coupling a gap in r²SCAN is usually too narrow, unless the bands are inverted, so it needn't be nearer the real one than the gap without."], "structure": {"cell": {"a": 3.979, "b": 14.085, "c": 10.113}, "sites": [["K", "4c", 0, 0.2529, 0.25], ["Pt", "4c", 0, 0.5319, 0.25], ["Pa", "4a", 0, 0, 0], ["S", "4c", 0, 0.9322, 0.25], ["S", "8f", 0, 0.3734, 0.5519]], "relaxed_in": "r²SCAN", "starting_structure": "a calculated one from the Alexandria database"}, "values": {"filled_shells": {"K 3p": {"electrons_per_atom": 6.0, "centre_eV": -14.41, "lower_mark_eV": -14.6, "upper_mark_eV": -14.1}, "Pt 5d": {"electrons_per_atom": 8.8, "centre_eV": -3.04, "lower_mark_eV": -5.4, "upper_mark_eV": -0.7}, "Pa 6d": {"electrons_per_atom": 2.9, "centre_eV": null, "lower_mark_eV": null, "upper_mark_eV": -1.4}, "Pa 5f": {"electrons_per_atom": 1.7, "centre_eV": -1.86, "lower_mark_eV": -4.5, "upper_mark_eV": -0.5}, "S 3p": {"electrons_per_atom": 4.5, "centre_eV": -3.84, "lower_mark_eV": -5.7, "upper_mark_eV": -1.3}}, "shares_within_0.3_eV_of_the_valence_band_top_percent": {"Pt 5d": 45, "S 3p": 26, "Pa 5f": 18, "Pa 6d": 7, "the rest": 3}, "shares_within_0.3_eV_of_the_conduction_band_bottom_percent": {"Pa 5f": 90, "Pa 6d": 3, "S 3p": 2, "Pt 5d": 2, "the rest": 2}, "shares_of_the_highest_filled_state_percent": {"Pt 5d": 38, "Pa 5f": 36, "S 3p": 23, "the rest": 2}, "shares_of_the_lowest_empty_state_percent": {"Pa 5f": 96, "S 3p": 1, "the rest": 2}}, "ground_state": {"method": "r²SCAN", "program": "our DFT code", "energy_above_hull_meV_per_atom": 23, "magnetic_order": "none"}, "notes_on_the_results": {"notes": ["Part of Pa 6d lies far down, among the s bands, which pull its lower mark down to −13.5 eV, and can pull its centre too, which comes out at −5.07 eV, so neither is given as a value.", "The highest energy at which K 3p holds most of the states is −14.12 eV, with no empty range between that and the next filled states.", "The remaining notes are on the crystal's structure and ground state.", "At its size, the gap in r²SCAN is typically 20 to 40% too narrow, by our tests, and can be under half the real one."]}, "run_times": {"this_property": ["Our DFT code, r²SCAN single point with density of states (12 atoms, 192 k-points, 1,350-point k-mesh for the density of states): 65 s on 16 vCPUs (Intel Xeon)."]}}